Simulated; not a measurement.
{"formula": "Ca2FeIr2", "space_group": "Immm", "property": "plasma frequency and Fermi velocity", "method": {"name": "r²SCAN", "program": "The DFT code and BoltzTraP2 26.3.1", "known_error": "In our tests on 28 metals, its plasma frequencies missed the measured ones by 13% in the median and were mostly too high, most of all in the magnets Fe and FeSn, at 1.7 and 2.6 times the measured."}, "notes": ["BoltzTraP2 interpolated the bands from 6512 irreducible k-points. The sums over the Fermi surface are at 300 K, without spin–orbit coupling. The plasma frequency is Drude's, unscreened. All electrons are taken to have one mean free path λ, which isn't calculated. Correlations that make electrons heavier are left out.", "These are the figures of the magnetic order that is given, and can change much with that order.", "The remaining notes are on the crystal's structure and ground state.", "r²SCAN puts the magnetic metals Cr, Fe and Co too low in energy beside many of their compounds, so one that has been made can seem unstable, most of all where that element is among its competing phases.", "r²SCAN can give a metal moments that are too large, or that the real one lacks, and can choose the wrong order."], "values": {"plasma_frequency_eV": 3.24, "rms_fermi_velocity_1e5_m_per_s": 2.98, "resistivity_times_mean_free_path_1e-16_ohm_m2": 16.4, "lowest_plasma_frequency_eV": 1.68, "highest_plasma_frequency_eV": 4.3, "resistivity_times_mean_free_path_along_best_axis_1e-16_ohm_m2": 9.2, "resistivity_times_mean_free_path_along_worst_axis_1e-16_ohm_m2": 48.0}, "structure": {"cell": {"a": 4.151, "b": 5.33, "c": 9.101}, "sites": [["Ca", "4i", 0, 0, 0.2978], ["Fe", "2b", 0, 0.5, 0.5], ["Ir", "4g", 0, 0.2629, 0]], "relaxed_in": "r²SCAN", "starting_structure": "a calculated one from the Alexandria database"}, "ground_state": {"method": "r²SCAN", "program": "dft", "energy_above_hull_meV_per_atom": 11, "magnetic_order": "antiferromagnetic"}, "notes_on_the_results": {"notes": ["The plasma frequency is 4.30 eV along b, 3.19 along a and 1.68 along c, with a root mean square of 3.24. On their own k-mesh, these sums have 0.91 states per eV and atom at the Fermi level.", "The resistivity times λ is 9.20 × 10⁻¹⁶ Ω m² along b, 18.9 along a and 48.0 along c, with a harmonic mean of 16.4."]}, "run_times": {"this_property": ["r²SCAN single point with band energies, 23 runs (10 atoms, 432 k-points, spin-polarised): from 23 s (bands at 592 k-points) to 55 s (bands at 320 k-points) on 16 vCPUs (AMD EPYC), summing to 16 min.", "BoltzTraP2, band interpolation and Boltzmann transport, 4 runs (10 atoms, 12 bands): from 3 s (114 irreducible k-points) to 32 s (2,186 irreducible k-points) on 4 vCPUs (AMD EPYC), summing to 52 s.", "BoltzTraP2, band interpolation and Boltzmann transport (10 atoms, 12 bands, 6,512 irreducible k-points): 1.9 min on 32 vCPUs (Intel Xeon).", "Together these used 5.2 vCPU-hours."]}}